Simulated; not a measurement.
{"formula": "SrLa2Fe2O7", "space_group": "I4mm", "property": "piezoelectric response", "method": {"name": "r²SCAN+U (U = 2.5 eV on Fe), from the Berry phases and stresses of strained cells, the Born charges and the vibrations at Γ, at 0 K, with those charges from Berry phases, and with the electronic permittivity in HSE06, in its magnetic order and averaged over that order's domains", "program": "dft", "known_error": "In our tests of r²SCAN on three crystals like wurtzite, d₃₃ was 2 to 20% from the measured one, and a soft crystal's coefficients, or those whose electrons' and atoms' parts largely cancel, can be much further off; none of those tests was on a magnet."}, "notes": ["Perturbation theory here doesn't take r²SCAN with spin, so the electronic permittivity, on which k² and g rest in part, is HSE06's. In our tests HSE06's electronic permittivity was 5% below the measured one in MnO, and 7 to 25% below PBEsol+U's in four oxides.", "The coefficients are the independent ones of one structural domain, in Voigt's notation, with x along a and y in the plane of a and b. e is for a held strain, and d for a free crystal. Both change sign in the inverted crystal.", "The remaining notes are on the crystal's structure and ground state.", "In our tests on oxides, the gap in r²SCAN with a U missed measured ones by 0.5 eV on average, and was about as often too wide as too narrow.", "r²SCAN+U can choose the wrong magnetic order, or give one to a crystal that really has none."], "structure": {"cell": {"a": 3.905, "c": 20.406}, "sites": [["Sr", "2a", 0, 0, 0], ["La", "2a", 0, 0, 0.177], ["La", "2a", 0, 0, 0.3654], ["Fe", "2a", 0, 0, 0.5821], ["Fe", "2a", 0, 0, 0.7787], ["O", "2a", 0, 0, 0.4805], ["O", "2a", 0, 0, 0.683], ["O", "2a", 0, 0, 0.882], ["O", "4b", 0, 0.5, 0.0903], ["O", "4b", 0, 0.5, 0.2815]], "relaxed_in": "r²SCAN+U (U = 2.5 eV on Fe)", "starting_structure": "a calculated one from the Materials Project"}, "values": {"largest_longitudinal_e_C_per_m2": 2.09, "largest_longitudinal_d_pC_per_N": 10.8, "largest_shear_d_pC_per_N": 11.4, "size_of_hydrostatic_d_pC_per_N": 3.8, "largest_longitudinal_g_mV_m_per_N": 35.6, "largest_thickness_coupling_k2_percent": 5.5, "largest_shear_thickness_coupling_k2_percent": 1.4, "largest_clamped_film_e31f_C_per_m2": 0.99, "largest_harvesting_figure_GPa": 3.3, "e_C_per_m2": {"e15": -0.94, "e31": 0.11, "e33": -2.09}, "d_pC_per_N": {"d15": -11.4, "d31": 3.5, "d33": -10.8}, "elastic_constants_GPa": {"C11": 278, "C12": 96.8, "C13": 112, "C33": 266, "C44": 82.3, "C66": 83.7}}, "ground_state": {"method": "r²SCAN+U", "program": "dft", "energy_above_hull_meV_per_atom": 31, "magnetic_order": "antiferromagnetic"}, "notes_on_the_results": {"notes": ["The longitudinal e is largest in size along c, at −2.09 C/m². Of that, −0.08 comes from the electrons with the atoms held, and −2.01 from the atoms' shifts, to which the vibration at 263 cm⁻¹ (48% Fe and 47% O, by kinetic energy) gives −1.05.", "A plate's most nearly longitudinal thickness vibration has a coupling k² of up to 5.5%, with the plate's normal along c. Along it, the static permittivity with the cell held is 31.6, and the stiffness against stretching is 266 GPa. A shear thickness vibration's k² is up to 1.4%, with the normal along (x, y, z) = (0.80, 0.00, 0.60). Its motion is along (x, y, z) = (−0.59, 0.00, 0.80), with an e of 0.85 C/m² in size and a stiffness at zero field of 80.3 GPa. The static permittivity along that normal is 70.9.", "In a film that its substrate holds in the plane, the transverse coefficient e₃₁,f, which is the charge on its faces for a stretch in the plane, is up to 0.99 C/m² in size, with the film's normal along c. With that normal, e₃₁,f is +0.99 C/m² for any stretch in the plane. Of the +0.99, +0.09 comes from the electrons with the atoms held, and +0.90 from the atoms' shifts, to which the vibration at 263 cm⁻¹ (48% Fe and 47% O, by kinetic energy) gives +0.81. The harvesting figure e₃₁,f²/ε is up to 3.3 GPa, with the normal along c, where the film's relative permittivity is 33.5.", "In size, the largest longitudinal d is 10.8 pC/N, along c. The largest voltage coefficient g of a plate with electrodes on its faces, which is d over the free crystal's permittivity, both along its normal, is 35.6 mV m/N, along c. The largest shear coefficient of any cut is 11.4 pC/N in size, with the field along any direction 84° from c, and the shear in a plane that contains the field. The hydrostatic coefficient, which is the polarisation that an equal pressure on all sides gives, is 3.8 pC/N in size. For a field along the polar axis, in whichever sense gives the larger result, the least of the three principal strain coefficients is −3.5 pC/N.", "For comparison, the crystal was relaxed again and calculated wholly in PBEsol, with a U of 3.5 eV on Fe. Its volume there is 1.8% smaller. Its gap on the k-mesh is then 1.96 eV. That gives a largest longitudinal e of 2.46 C/m² and d of 14.2 pC/N. That relaxation, and any run in PBEsol with phonons or Berry phases, count in this record's times, but not in its values."]}, "run_times": {"this_property": ["r²SCAN+U finite-difference Γ-point phonons with their ground state (24 atoms, 48 k-points, spin-polarised): 12 min on 16 vCPUs (Intel Xeon).", "r²SCAN+U single point with Berry-phase polarisation, 38 runs (24 atoms, spin-polarised): from 34 s to 2.6 min (both of those: 6×6×6 k-mesh) on 16 vCPUs, summing to 51 min.", "HSE06 single point (24 atoms, 24 k-points, spin-polarised): 90 s on 16 vCPUs (Intel Xeon).", "HSE06 DFPT permittivity and Born charges with their ground state (24 atoms, 24 k-points, further k-points of its own for the field's response, spin-polarised): 4.2 min on 32 vCPUs (AMD EPYC).", "PBEsol+U single point (24 atoms, 32 k-points, spin-polarised): 26 s on 4 vCPUs (AMD EPYC).", "PBEsol+U single point (24 atoms, 128 k-points, spin-polarised): 16 s on 16 vCPUs (AMD EPYC).", "PBEsol+U relaxation (24 atoms, 32 k-points, spin-polarised, 7 steps): 19 s on 16 vCPUs (AMD EPYC).", "PBEsol+U single point with band energies, 2 runs (24 atoms, 128 k-points, spin-polarised): 34 s (bands at 40 k-points) and 36 s (bands at 56 k-points) on 16 vCPUs (AMD EPYC).", "PBEsol+U DFPT Γ-point phonons, permittivity and Born charges with their ground state (24 atoms, 48 k-points, further k-points of its own for the field's response, spin-polarised): 2.5 min on 16 vCPUs (Intel Xeon).", "PBEsol+U DFPT Γ-point phonons with their ground state (24 atoms, 224 k-points, spin-polarised): 8.0 min on 16 vCPUs (Intel Xeon).", "PBEsol+U single point with Berry-phase polarisation, 7 runs (24 atoms, 5×5×5 k-mesh, spin-polarised): 17 to 41 s each on 16 vCPUs, summing to 3.2 min.", "Together these used 24 vCPU-hours."]}}